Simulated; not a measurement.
{"formula": "HoAuGe", "space_group": "P6_3mc", "property": "orbital make-up of the electronic states", "method": {"name": "r²SCAN, with Löwdin's projections of the states", "program": "our DFT code", "known_error": "In our tests on 61 crystals, our DFT code and VASP agreed within 0.05 eV on a centre and 1 point on a share nine times in ten, but another choice of orbitals often changes a share by 10 to 60% of itself, and typically moves a centre by 0.1 eV, or by 0.3 for an early metal's d and 0.7 for a metal's p."}, "notes": ["Our DFT code projects the states on free atoms' orbitals, made orthogonal by Löwdin's method, and our own script averages over energy, so counts and shares are approximate.", "A shell's centre is the mean energy of the middle 80% of its filled states, over all its element's atoms, and its marks are the means around their 10% and 90% points. Its count includes its share of the bonds, so a formally empty shell has one too.", "Energies are from the Fermi level, and states are counted down to −12 eV, or −17 for Ho 5d, Ge 4s and Ge 4p. A shell may have gaps between its marks, so its centre is a mean and needn't be a level. Weight in a distant band can pull a mark far out, and the centre too.", "Densities of states are of both spins, and are converged to about 5%, except beside narrow peaks and in dips. Those at the Fermi level are averaged over about 0.1 eV, so beside a steep edge they take in its tail.", "The rest of the states lies in shells that aren't named, such as most elements' outer s, or in no orbital, as between the atoms. Most metals' empty p shells aren't projected on, so their neighbours' counts and shares take in part of that weight.", "The d shell of Ho is wide enough to take in part of the neighbours' states, so its weight in the filled states and at the Fermi level can be too high.", "These states are calculated without spin–orbit coupling, which would split Au 5d.", "The remaining notes are on the crystal's structure and ground state.", "Ho is calculated as trivalent, with its 4f electrons held in the core, so their moment and levels are left out. Its PAW file is pslibrary's, regenerated with an added f projector that was set by agreement with VASP.", "The ground state's values with spin–orbit coupling are our DFT code's without it, plus the changes that VASP finds in r²SCAN, since our DFT code can't add it with our PAW files that hold 4f electrons in the core."], "caution": "Some of these results are doubtful; see the notes after them.", "values": {"filled_shells": {"Ho 5d": {"electrons_per_atom": 2.2, "centre_eV": -3.77, "lower_mark_eV": -8.6, "upper_mark_eV": -1.4}, "Au 5d": {"electrons_per_atom": 9.5, "centre_eV": -6.07, "lower_mark_eV": -6.9, "upper_mark_eV": -4.6}, "Ge 4s": {"electrons_per_atom": 1.4, "centre_eV": -9.7, "lower_mark_eV": -11.0, "upper_mark_eV": -4.2}, "Ge 4p": {"electrons_per_atom": 3.2, "centre_eV": -3.76, "lower_mark_eV": -7.0, "upper_mark_eV": -1.6}}, "states_at_the_fermi_level_per_eV_per_atom": 0.11, "mean_states_per_eV_per_atom_in_ranges_from_the_fermi_level": {"−1.5 to 0 eV": 0.13, "−0.3 to 0 eV": 0.034, "0 to 0.3 eV": 0.54, "0 to 1.5 eV": 0.57}, "shares_at_the_fermi_level_percent": {"Ho 5d": 64, "Ge 4p": 14, "Au 5d": 9, "Ge 4s": 2, "the rest": 11}, "states_at_the_fermi_level_per_eV_per_atom_of_its_element": {"Ho 5d": 0.21, "Au 5d": 0.03, "Ge 4s": 0.006, "Ge 4p": 0.046}}, "structure": {"cell": {"a": 4.416, "c": 7.282}, "sites": [["Ho", "2a", 0, 0, 0], ["Au", "2b", "1/3", "2/3", 0.2083], ["Ge", "2b", "1/3", "2/3", 0.7927]], "relaxed_in": "r²SCAN", "starting_structure": "a measured one from the Crystallography Open Database"}, "ground_state": {"method": "r²SCAN", "program": "our DFT code", "energy_above_hull_meV_per_atom": 0, "magnetic_order_without_4f_moments": "none"}, "notes_on_the_results": {"notes": ["Averaged over about 0.1 eV, the curve that gives the ranges' means has 0.222 at its own Fermi level, so the figures at the Fermi level depend much on how the states are smeared and sampled.", "Within 1.5 eV of the Fermi level the density of states, per eV and atom and averaged over about 0.1 eV, is highest (1.08) at +0.50 eV. It stays above half of that from +0.12 to +0.88 eV. Within 1.5 eV of the Fermi level it is lowest (0.029) at −0.20 eV.", "The remaining notes are on the crystal's structure and ground state.", "Learned potentials relaxed some other structures of this formula and put them higher, and DFT didn't calculate them, so one may still be lower."]}, "run_times": {"this_property": ["Our DFT code, r²SCAN single point with density of states (6 atoms, 405 k-points, 2,601-point k-mesh for the density of states): 50 s on 4 vCPUs (AMD EPYC)."]}}